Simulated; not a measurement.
{"formula": "La3S4", "space_group": "I-43d", "property": "the elastic constants, and the bulk, shear and Young's moduli", "method": {"name": "small strains, starting from the crystal as relaxed in PBE+D3", "program": "our DFT code", "run_in": "PBE+D3", "as_run": ["Our DFT code strained the relaxed crystal, in PBE+D3."], "in_general": "The cell is strained slightly along each independent direction, its atoms are relaxed, and the elastic constants are read from the stresses, in the ground state's own method and magnetic order. The moduli are Hill's means for a dense polycrystal at 0 K. They say how a perfect crystal gives at first, and nothing of when it yields or breaks. Our DFT code, VASP or ABINIT gives the forces and stresses, and our own scripts fit the constants to them. Outside our DFT code they also relax the atoms, and they correct VASP's stress for its cutoff."}, "notes": ["Our DFT code strained the relaxed crystal, in PBE+D3."], "structure": {"cell": {"a": 8.638}, "sites": [["La", "12a", 0.375, 0, 0.25], ["S", "16c", 0.0761, 0.0761, 0.0761]], "relaxed_in": "PBE+D3", "starting_structure": "a measured one from the Crystallography Open Database"}, "values": {"bulk_modulus_in_GPa": 83, "shear_modulus_in_GPa": 36, "Young's_modulus_in_GPa": 94}, "notes_on_the_results": {"notes": ["Elastic constants in GPa (atoms relaxed under strains of about 2%): C₁₁ = 132, C₁₂ = 57.7, C₄₄ = 34.7.", "A polycrystal, by Hill's mean: bulk modulus 82.6 GPa, shear modulus 35.8 GPa, Young's modulus 93.7 GPa, Poisson's ratio 0.31."]}, "run_times": {"this_calculation": ["Our DFT code, PBE+D3 relaxation in a fixed cell for the elastic constants, 2 runs (14 atoms, 9×9×9 k-mesh): 42 s (5 steps) and 2.6 min (7 steps) on 16 vCPUs."]}}